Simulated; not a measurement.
{"formula": "RbF", "space_group": "Fm-3m", "property": "relaxed structure and ground state", "method": {"name": "B3LYP", "program": "dft", "in_general": "The crystal is relaxed with density functional theory in a plane-wave PAW code, using B3LYP, a hybrid functional that was fitted to molecules, with a fifth of exact exchange, with spin. DFT starts from a learned potential's guess (PET-MAD or PET-OMat) where that lies near the starting structure, and from the starting structure too where the guess goes far. A few collinear magnetic orders are tried wherever a moment survives, and the relaxation keeps the starting symmetry unless such an order lowers it. All this is at 0 K, for perfectly ordered crystals, without zero-point energy, spin–orbit coupling, a Hubbard U or long-range dispersion forces. Here r²SCAN relaxes each crystal first and searches its magnetic orders. B3LYP then relaxes it again on a coarser k-mesh, and its energy is corrected to the usual mesh by the change that r²SCAN shows between the two. In HSE06, where we tested it, that leaves an error of about 2 meV per atom in an insulator, and up to 20 in a metal. Where both functionals give a crystal no moments and a gap of over 0.15 eV, and r²SCAN shows that the coarser mesh displaces its structure, that is corrected in the same way."}, "structure": {"cell": {"a": 5.736}, "sites": [["Rb", "4a", 0, 0, 0], ["F", "4b", 0.5, 0.5, 0.5]], "relaxed_in": "B3LYP", "starting_structure": "a measured one from the Crystallography Open Database", "before_relaxation": {"space_group": "Fm-3m", "cell": {"a": 5.64}, "sites": [["Rb", "4a", 0, 0, 0], ["F", "4b", 0.5, 0.5, 0.5]]}}, "values": {"volume_Å3_per_atom": 23.59, "density_g_per_cm3": 3.68, "formation_energy_eV_per_atom": -2.861, "band_gap_eV": 7.66, "least_direct_gap_eV": 7.74, "magnetic_order": "none"}, "measured": ["Measured at an unlisted temperature: a = 5.640 Å (Wyckoff, Crystal Structures, volume 1, 1963; COD 9008708). The relaxed volume is 5.2% larger."], "notes_on_the_results": {"notes": ["Relaxed RbF: space group Fm-3m, 2 atoms in the primitive cell, 23.59 Å³ per atom, 3.68 g/cm³", "Neighbours: Rb has 6 F at 2.87 Å [RbF₆ octahedron]. F has 6 Rb at 2.87 Å.", "Formation energy: −2.861 eV per atom, from bcc Rb (space group Im-3m) and F₂ molecules.", "Magnetism: no moments.", "r²SCAN had relaxed the crystal to 22.38 Å³ per atom.", "Band gap (B3LYP): 7.66 eV, indirect, from X to Γ. The least direct gap is 7.74 eV, at Γ. On this structure r²SCAN's gap is 6.16 eV, and its least direct gap is 6.21 eV."]}, "run_times": {"this_calculation": ["r²SCAN single point, 4 runs (2 atoms): from 1 s (1,024 k-points) to 2 s (6×6×6 k-mesh, spin-polarised) on 4 vCPUs (Intel Xeon), summing to 5 s.", "r²SCAN relaxation (2 atoms, 6×6×6 k-mesh, 4 steps): 2 s on 4 vCPUs (Intel Xeon).", "B3LYP relaxation (2 atoms, 4×4×4 k-mesh, 4 steps): 5 s on 16 vCPUs (Intel Xeon).", "r²SCAN single point with band energies, 2 runs (2 atoms, 6×6×6 k-mesh): 1 s (bands at 52 k-points) and 1 s (bands at 5 k-points) on 4 vCPUs (Intel Xeon).", "B3LYP single point with band energies, 2 runs (2 atoms, 5×5×5 k-mesh, bands at 1 k-point): 2 to 3 s each on 16 vCPUs (Intel Xeon).", "Together these used 3.3 vCPU-minutes."]}}